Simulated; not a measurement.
{"formula": "V2MoRu", "space_group": "Fm-3m", "property": "Bader charges", "method": {"name": "r²SCAN, with Bader's analysis of the density", "program": "our DFT code", "known_error": "In our tests on over 100 crystals, our DFT code's and VASP's mean charges of an element differed by 0.01 e in the median, and by about 0.3 e at most, in perchlorates, where our DFT code's match a calculation with all the electrons."}, "notes": ["A Bader charge is not an oxidation state: in a salt it's usually smaller, and in an alloy it also counts how the atoms share the space.", "Our own script averages the atoms' charges, and gives any maximum of the density on a bond between two like atoms of a non-metal or metalloid to those atoms.", "Electrons between the atoms, as in an electride, count as an atom's unless the density has a maximum there."], "values": {"mean_charges_e": {"V": 0.93, "Mo": -0.4, "Ru": -1.45}, "mean_basin_volumes_Å3": {"V": 9.8, "Mo": 16.6, "Ru": 18.8}}, "structure": {"cell": {"a": 6.037}, "sites": [["V", "8c", 0.25, 0.25, 0.25], ["Mo", "4a", 0, 0, 0], ["Ru", "4b", 0.5, 0.5, 0.5]], "relaxed_in": "r²SCAN", "starting_structure": "a calculated one from the Materials Project"}, "ground_state": {"method": "r²SCAN", "program": "our DFT code", "energy_above_hull_meV_per_atom": 0, "magnetic_order": "none"}, "run_times": {"this_property": ["Our DFT code, r²SCAN single point with Bader charges (4 atoms, 16×16×16 k-mesh): 12 s on 4 vCPUs (AMD EPYC)."]}}